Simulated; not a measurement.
{"formula": "P4O6S4", "space_group": "I-4c2", "property": "spin–orbit splittings at the band edges", "method": {"name": "r²SCAN with spin–orbit coupling", "program": "dft", "known_error": "In our tests on 11 semiconductors with no atom heavier than tellurium, r²SCAN's split-off energies were typically 5% under the measured ones (in Carrier and Wei, arXiv:cond-mat/0403409), while its gaps are usually too narrow, and its spin splittings have had only one test against measurement (Sakano et al., arXiv:1205.3005)."}, "notes": ["The bands, and so the gap, were made self-consistent with spin–orbit coupling, with no atom moved.", "Coordinates of k are in the reciprocal axes of the conventional cell.", "The remaining notes are on the crystal's structure and ground state.", "In a crystal of molecules, the gap in r²SCAN+rVV10 was typically 35 to 45% narrower than by G₀W₀ in our tests."], "structure": {"cell": {"a": 8.863, "c": 13.517}, "sites": [["P", "16i", 0.0498, 0.1535, 0.0749], ["O", "8f", 0, 0, 0.1312], ["O", "16i", 0.089, 0.1779, 0.499], ["S", "16i", 0.1015, 0.318, 0.1543]], "relaxed_in": "r²SCAN+rVV10", "starting_structure": "a measured one from the Crystallography Open Database"}, "values": {"r²SCAN_gap_without_the_coupling_eV": 4.44, "r²SCAN_gap_with_the_coupling_eV": 4.44, "valence_top_at": "zone-boundary point k = (0, 0, 1)", "conduction_bottom_at": "zone-boundary point k = (0, 0, 1)", "valence_spin_splitting_meV": 0, "valence_spin_splitting_coefficient_α_eV_Å": "under 0.05", "conduction_spin_splitting_meV": 0, "conduction_spin_splitting_coefficient_α_eV_Å": "under 0.05"}, "ground_state": {"method": "r²SCAN+rVV10", "program": "dft", "energy_above_hull_meV_per_atom": 29, "magnetic_order": "none"}, "notes_on_the_results": {"notes": ["Without the coupling, neither edge is a threefold level that lies clear of the other bands, so no split-off energy is given.", "Spins at the valence edge: the band's two branches lie within 1 meV of each other. Near the zone-boundary point k = (0, 0, 1) they have no splitting that is linear in k, or one with a coefficient under 0.05 eV Å.", "Spins at the conduction edge: the band's two branches lie within 1 meV of each other. Near the zone-boundary point k = (0, 0, 1) they have no splitting that is linear in k, or one with a coefficient under 0.05 eV Å.", "The remaining notes are on the crystal's structure and ground state.", "Its volume ends 6% smaller than in the measured structure from which it began. The calculation leaves out thermal and zero-point expansion."]}, "run_times": {"this_property": ["r²SCAN single point, 2 runs (28 atoms): 13 s (16 k-points) and 22 s (75 k-points) on 4 vCPUs (AMD EPYC).", "r²SCAN single point with band energies, 2 runs (28 atoms, 16 k-points): 12 s (bands at 14 k-points) and 16 s (bands at 37 k-points) on 16 vCPUs (AMD EPYC).", "r²SCAN+SOC single point with band energies (28 atoms, 16 k-points, with a search for the band edges over many further k-points): 90 s on 16 vCPUs (AMD EPYC).", "Together these used 34 vCPU-minutes."]}}